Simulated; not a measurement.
{"formula": "TeSeO4", "space_group": "Cc", "property": "surface energy and band edges", "of": {"face": "(1 0 0)", "terminations": ["O, with TeSeO2 at 1.25 Å beneath it as cut", "O, with TeSeO2 at 1.27 Å beneath it as cut"]}, "method": {"name": "r²SCAN on a slab, with HSE06 for the band edges that are marked so", "program": "dft", "known_error": "In our tests on ten faces, ionisation energies were on average 0.4 eV off in HSE06 and 0.8 in r²SCAN, and up to 1.1 and 1.7 too low (MgO), and seven faces' affinities 0.3 and 0.4 eV off on average, and up to 0.9 and 1.2; the surface energy is untested."}, "notes": ["The cut breaks 7.1 Te–O (2.10 to 2.12 Å) bonds per nm², for the two new faces together.", "The slab's two sides differ, so its energy and stress are their means, and any pair of numbers is in the order of the terminations.", "The slab is bare and stoichiometric. A learned potential (PET-OMat) chose its cut and starting positions, from which r²SCAN relaxed it, with its middle held. A reconstruction may have been missed.", "The remaining notes are on the crystal's structure and ground state.", "The gap in r²SCAN is typically 20 to 30% too narrow, by our tests.", "With spin–orbit coupling a gap in r²SCAN is usually too narrow, so it needn't be nearer the real one than the gap without."], "caution": "Some of these results are doubtful; see the notes after them.", "values": {"mean_surface_energy_J_per_m2": 0.38, "ionisation_energy_eV": [7.19, 7.3], "electron_affinity_eV": [3.78, 3.89], "ionisation_energy_hse06_eV": [7.72, 7.84], "electron_affinity_hse06_eV": [3.53, 3.65], "mean_tensile_surface_stress_averaged_over_directions_N_per_m": 0.0, "outer_atoms_move_out_from_slab_middle_A": [{"O": -0.04}, {"O": -0.05}]}, "structure": {"cell": {"a": 8.078, "b": 12.558, "c": 4.461, "beta": 123.4}, "sites": [["Te", "4a", 0, 0.1107, 0], ["Se", "4a", 0.0015, 0.3777, 0.2584], ["O", "4a", 0.1882, 0.3902, 0.1808], ["O", "4a", 0.3147, 0.1068, 0.3124], ["O", "4a", 0.4979, 0.4528, 0.885], ["O", "4a", 0.4988, 0.2544, 0.8238]], "relaxed_in": "r²SCAN", "starting_structure": "a measured one from the Crystallography Open Database", "slab": {"atoms": 72, "thickness_A": 20.2, "surface_cell": {"a": 4.46, "b": 12.56, "gamma": 90.0}}}, "ground_state": {"method": "r²SCAN", "program": "dft", "energy_above_hull_meV_per_atom": 0, "magnetic_order": "none"}, "notes_on_the_results": {"notes": ["The surface stress isn't converged with thickness: a thinner slab gives 0.3 N/m.", "The values leave out spin–orbit coupling, which takes the crystal's gap from 3.41 to 3.28 eV, and can move both band edges.", "The remaining notes are on the crystal's structure and ground state.", "The crystal's structure is within 0.1 Å of space group Ima2.", "The crystal's relaxation began in space group P1 with 12 atoms in the primitive cell, and ended within 0.03 Å of the higher symmetry of space group Cc."]}, "run_times": {"this_property": ["The learned potential PET-OMat, first guess at the structure, which DFT may not use (12 atoms): 6 s on 4 vCPUs (AMD EPYC).", "The learned potential PET-OMat, screening and relaxations of candidate slabs, 5 runs (at most 128 atoms): from 98 s (1 face) to 8.8 min (13 faces) on 16 vCPUs (Intel Xeon), summing to 18 min.", "r²SCAN relaxation in a fixed cell, 6 runs (cell with vacuum): from 61 s (24 atoms, 12 k-points, 7 steps) to 21 min (96 atoms, 4 k-points, 10 steps) on 16 vCPUs, summing to 50 min.", "r²SCAN single point, 7 runs: from 6 s (12 atoms, 60 k-points) to 24 s (48 atoms, 3 k-points, cell with vacuum) on 4 vCPUs (AMD EPYC), summing to 86 s.", "r²SCAN single point, 11 runs: from 13 s (24 atoms, 36 k-points) to 14 min (120 atoms, 6 k-points, cell with vacuum) on 16 vCPUs, summing to 32 min.", "r²SCAN single point (120 atoms, 40 k-points, cell with vacuum): 16 min on 32 vCPUs (AMD EPYC).", "r²SCAN single point with band energies, 3 runs (cell with vacuum): from 55 s (36 atoms, 15 k-points, bands at 35 k-points) to 22 min (96 atoms, 10 k-points, bands at 16 k-points) on 16 vCPUs (AMD EPYC), summing to 35 min.", "r²SCAN single point with band energies (12 atoms, 45 k-points, bands at 1 k-point): 7 s on 4 vCPUs (AMD EPYC).", "HSE06 single point with band energies (12 atoms, 45 k-points, bands at 6 k-points): 1.9 min on 16 vCPUs (Intel Xeon).", "HSE06 single point, 3 runs (cell with vacuum): from 2.4 min (24 atoms, 6 k-points) to 15 min (60 atoms, 3 k-points) on 16 vCPUs, summing to 27 min.", "Together these used 52 vCPU-hours.", "These runs were for 5 cuts of its faces together."]}}